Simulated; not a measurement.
{"formula": "Os4Al13", "space_group": "C2/m", "property": "surface energy and work function", "of": {"face": "(7 1 -2)", "termination": "Os4Al13, with Os4Al13 at 2.12 Å beneath it as cut"}, "method": {"name": "r²SCAN on a slab", "program": "dft", "known_error": "In our r²SCAN tests, work functions were 0.2 eV too low on average and up to 0.7 (37 faces of 16 crystals), and five elements' mean surface energies within 21% of measurement; compounds' are untested."}, "notes": ["The surface stress is rough: in our test on one face of a metal, it went from 0.8 to 1.9 N/m with the mesh and the thickness.", "The cut breaks 22.0 Al–Al (2.61 to 2.95 Å) and 17.9 Os–Al (2.46 to 2.86 Å) bonds per nm², for the two new faces together.", "The slab is bare and stoichiometric. A learned potential (PET-OMat) chose its cut and starting positions, from which r²SCAN relaxed it. A reconstruction may have been missed, and no other thickness was tried.", "The values leave out spin–orbit coupling."], "values": {"surface_energy_J_per_m2": 1.76, "work_function_eV": 4.58, "tensile_surface_stress_averaged_over_directions_N_per_m": 1.9, "outer_atoms_move_out_from_slab_middle_A": {"Al": {"least": -0.15, "greatest": 0.19}, "Os": -0.17}}, "structure": {"cell": {"a": 17.587, "b": 4.21, "c": 7.801, "beta": 115.99}, "sites": [["Os", "4i", 0.2054, 0, 0.7079], ["Os", "4i", 0.4906, 0, 0.1947], ["Al", "2a", 0, 0, 0], ["Al", "4i", 0.0869, 0, 0.7957], ["Al", "4i", 0.0885, 0, 0.3655], ["Al", "4i", 0.241, 0, 0.3831], ["Al", "4i", 0.2948, 0, 0.0829], ["Al", "4i", 0.3701, 0, 0.8414], ["Al", "4i", 0.4145, 0, 0.4321]], "relaxed_in": "r²SCAN", "starting_structure": "a calculated one from the Materials Project", "slab": {"atoms": 85, "thickness_A": 10.6, "surface_cell": {"a": 10.86, "b": 11.48, "gamma": 79.7}}}, "ground_state": {"method": "r²SCAN", "program": "dft", "energy_above_hull_meV_per_atom": 0, "magnetic_order": "none"}, "run_times": {"this_property": ["The learned potential PET-OMat, first guess at the structure, which DFT may not use (17 atoms): 8 s on 4 vCPUs (AMD EPYC).", "The learned potential PET-OMat, screening and relaxations of candidate slabs, 5 runs: from 39 s (at most 112 atoms, 1 face) to 4.2 min (at most 112 atoms, 14 faces) on 16 vCPUs, summing to 9.1 min.", "r²SCAN relaxation in a fixed cell, 4 runs (cell with vacuum): from 37 s (34 atoms, 36 k-points, 6 steps) to 1.7 min (85 atoms, 16 k-points, 7 steps) on 16 vCPUs (AMD EPYC), summing to 5.1 min.", "r²SCAN single point, 8 runs: from 30 s (17 atoms, 780 k-points) to 99 s (68 atoms, 42 k-points, cell with vacuum) on 16 vCPUs (AMD EPYC), summing to 7.6 min.", "Together these used 5.8 vCPU-hours.", "These runs were for 4 cuts of its faces together."]}}